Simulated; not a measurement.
{"formula": "Sc3CoAg", "space_group": "Fmmm", "property": "altermagnetism and spin splitting", "method": {"name": "r²SCAN", "program": "dft", "known_error": "Its classing of a given order agreed with a second analysis for all 137 antiferromagnets in our tests, so it is as sure as the calculated order and structure."}, "notes": ["The remaining notes are on the crystal's structure and ground state.", "r²SCAN puts the magnetic metals Cr, Fe and Co too low in energy beside many of their compounds, so one that has been made can seem unstable, most of all where that element is among its competing phases."], "caution": "The crystal's structure or ground state is in some doubt; see the notes after the results.", "values": {"is_altermagnet": false, "largest_spin_moment_within_a_sphere_μB": 0.63}, "structure": {"cell": {"a": 5.851, "b": 9.012, "c": 14.705}, "sites": [["Sc", "8i", 0, 0, 0.1998], ["Sc", "16m", 0, 0.1924, 0.3905], ["Co", "8f", 0.25, 0.25, 0.25], ["Ag", "8g", 0.2224, 0, 0]], "relaxed_in": "r²SCAN", "starting_structure": "a calculated one from the Alexandria database"}, "ground_state": {"method": "r²SCAN", "program": "dft", "energy_above_hull_meV_per_atom": 76, "magnetic_order": "antiferromagnetic"}, "notes_on_the_results": {"notes": ["In the calculated order, spins are opposed in all of the Co–Co pairs at 2.93 Å. The real crystal's pattern can be another.", "It isn't an altermagnet, since a translation takes one spin's atoms to the other's, which makes the two spins' bands the same at every k-point. None of the orders that were searched is one.", "The remaining notes are on the crystal's structure and ground state.", "DFT often gives a metal weak moments that the real one lacks, so this one's may not be real."]}}